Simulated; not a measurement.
{"what": "Modifying a surface, as before an etch: added H, on bare Ru(10-10)", "coverage": "24 H atoms in the cell, which is 26.2 per nm², or 3 for each (1×1) cell of the unreconstructed face", "series": "The coverage changes, through 1, 2, 4, 6, 8, 12, 16 and 24 in the cell.", "method": "Plane-wave PAW DFT in our DFT code, with a smooth cutoff centred on 570 eV, a shifted 3×4 mesh, a dipole correction, and Gaussian smearing of 0.2 eV, extrapolated to zero. Slabs and gases were relaxed in r²SCAN+rVV10. RPBE and rev-vdW-DF2 are single points on the r²SCAN+rVV10 structures and lattice, and of those only rev-vdW-DF2 has dispersion. The cell keeps the untreated lattice, so a modified layer can be strained. Energies have no zero-point, thermal or spin–orbit terms, and none is a barrier. Each slab's energy had a search for lower electronic states, spin-polarised ones included. Each gas is the lowest of a few shapes, in each functional's own lowest spin, which needn't be the measured ground state.", "starting_surface": "Ru₆₄, over 91.7 Å². The slab was cut from the bulk crystal, with 8 atomic layers. The lowest 2 are held at the bulk's places.", "search": "Basin hopping with short anneals, on the learned potentials PET-MAD-XS and PET-MAD-S (1.6), which have no spin, tried 22,748 structures, with the added atoms on the surface, in its bonds and beneath it. The lowest structures with other added elements were also tried here, first on a learned potential. The surface's own atoms could move, but none was added or lost. A structure didn't count if a molecule had come off (but for a hydride that hydrogen bonds hold), if two like added atoms had bonded, if one lay among the held atoms, or if it stood over 6 Å above the starting top. DFT calculated 13 of them and relaxed 10, with PET-MAD-S choosing the optimiser's steps. 3 others went uncalculated, for want of time. The lowest in this cell needn't be the real surface's form, nor one that it can reach.", "known_errors": "This kind's check against measurements passed for structures, and missed for energies and levels. In r²SCAN+rVV10, 25 bond lengths of adatoms on metals, Si and Ge were off by a mean 1.3% (0.03 Å), and the commonest site was right in all 30 layers, though for I on Ni(100) the lowest structure was a rebuilt one, and not the measured overlayer. It overbound H, O, Cl and I on metals by a mean 12% of the bond to the free atom (0.41 eV in 14 cases, against a mark of 8%), and by 28% in the four with a halogen. On those 14, rev-vdW-DF2 erred by 12% and RPBE by 5%. They take the lowest calculated coverage, which can be below the measured one. In r²SCAN+rVV10, eight changes of a work function, ionisation energy or electron affinity were off by a mean 38% (0.51 eV, against a mark of 25%), and 11 of 12 measured signs were right. The largest error was 87% (2.6 eV), for O on diamond, where the search found a rebuilt layer that the real surface needn't have. Against nine measured enthalpies of reactions among main-group gases, the bare electronic energies were off by a mean 2% (0.16 eV) in r²SCAN+rVV10, 8% in RPBE, 5% in rev-vdW-DF2 and 2% in HSE06. Against four of tungsten's fluorides, which also lack spin–orbit coupling, r²SCAN+rVV10 overbound by a mean 7% (0.9 eV). Removal energies haven't been checked against measurements, and aren't etch rates. They can jump by several eV between coverages, with how well the hole heals. Of about 1,600 whose remaining atoms another calculation also reached, a fifth were over 10% lower with the rest in its lowest known form. RPBE's removal energies can be far below the others'. In one test each on Si, TiN and HfO₂, relaxing the slabs in RPBE at its own volume raised them by 1, 5 and 19% (up to 0.65 eV), which closed under a fifth of that difference. A second search, twice as hard and from another seed, ended over 0.05 eV a cell above or below the first in 3 of 78 plain overlayers, and in 33 of 76 rebuilt layers. Those 33 differed by a median 3% of the mean reaction energy (0.04 eV), and four by over 10%. On the same structures and one k-point, VASP differed from our DFT code by a mean 0.7% in both 173 reaction energies (0.01 eV) and 100 removal energies (0.03 eV).", "doubts": ["Some of these results are doubtful; see the notes after them."], "lowest_structure_in_r²SCAN+rVV10": "The added atoms lie on the surface, and break none of its back bonds. DFT also reached a lower structure, which doesn't count, as there added atoms have paired up. The lowest that doesn't count lies 0.72 eV a cell below this one (8% of the first reaction's size).", "reaction_energies_eV (negative is downhill)": [{"reaction": "1/2 H₂(g) → H(surface)", "mean_from_the_starting_surface": {"r²SCAN+rVV10": -0.38, "RPBE": -0.15, "rev-vdW-DF2": -0.3}, "methods_on_its_sign": "they agree", "mean_from_16_to_24_in_the_cell": {"r²SCAN+rVV10": 0.0, "RPBE": 0.21, "rev-vdW-DF2": 0.07}}, {"reaction": "H(g) → H(surface)", "mean_from_the_starting_surface": {"r²SCAN+rVV10": -2.71, "RPBE": -2.44, "rev-vdW-DF2": -2.73}, "methods_on_its_sign": "they agree"}], "taking_off_an_atom": {"about": "The energy to take one atom of the surface into the gas, alone or with ligands from within 5 Å. PET-MAD-S ranked up to 12 unlike atoms that have enough within that reach, mostly with only their own and the nearest others, and DFT relaxed what the easiest of those left behind. That had no further search, so each value is an upper bound on its reaction's energy in this cell. A lone atom was taken from a modified site. Bonds and moves are net changes, since a like atom can drop into the hole. Only these products were tried.", "from_this_surface": [{"leaves_as": "RuH₂(g)", "its_unpaired_electrons_in_r²SCAN+rVV10": 2, "energy_eV": {"r²SCAN+rVV10": 5.64, "RPBE": 4.34, "rev-vdW-DF2": 5.77}, "methods_on_the_sign": "they agree", "bonds_cut": {"Ru–Ru": 8, "Ru–H": 4}, "net_bonds_gained_by_the_rest": {"Ru–H": 7}, "its_ligands": "It had 2 of its 2 ligands, but by the net change it left 1 of those behind, and took 1 from other atoms.", "atoms_tried": 12, "largest_move_of_the_rest_Å": 1.83, "doubts": ["Some of these results are doubtful; see the notes after them."], "notes_on_the_results": {"doubts": ["It's magnetic in r²SCAN+rVV10 (8.8 μB over all atoms) but hardly or not at all in RPBE, so that may be r²SCAN's known excess of magnetism.", "In r²SCAN+rVV10 the program warned of: unconfirmed state.", "In RPBE the program warned of: unconfirmed state.", "In rev-vdW-DF2 the program warned of: unconfirmed state."]}}], "from_the_starting_surface": [{"leaves_as": "Ru(g)", "its_unpaired_electrons_in_r²SCAN+rVV10": 4, "energy_eV": {"r²SCAN+rVV10": 7.91, "RPBE": 6.92, "rev-vdW-DF2": 8.22}, "methods_on_the_sign": "they agree", "bonds_cut": {"Ru–Ru": 8}, "atoms_tried": 3, "largest_move_of_the_rest_Å": 0.07, "doubts": ["Some of these results are doubtful; see the notes after them."], "notes_on_the_results": {"doubts": ["It's magnetic in r²SCAN+rVV10 (13.0 μB over all atoms) but hardly or not at all in RPBE, so that may be r²SCAN's known excess of magnetism.", "In r²SCAN+rVV10 the program warned of: unconfirmed state.", "In RPBE the program warned of: unconfirmed state.", "In rev-vdW-DF2 the program warned of: unconfirmed state."]}}]}, "the_modified_layer": {"about": "All in r²SCAN+rVV10, as means over each group. For the surface's own atoms, two numbers are the values before and after the modification. Bonds are judged by distance. A back bond joins two of the starting surface's atoms, other than H and terminal groups, and counts as broken once it's 25% longer or another atom has gone into it. ICOHP (more negative for a stronger covalent bond, and not a bond energy) and the bond order ICOBI come from our DFT code's own, still provisional projection, and compare only between bonds of the same elements. Bader's charges are left out where their basins are in doubt. Löwdin's depend on the projection, and show only trends.", "added_atoms": [{"atoms": "8 H, bonded to 1 Ru", "height_over_those_Å": 1.4, "Bader_charge_e": -0.08, "Löwdin_charge_e": -0.05, "H–Ru": {"length_Å": 1.595, "ICOHP_eV": -3.2, "ICOBI": 0.6}}, {"atoms": "7 H, bonded to 3 Ru", "height_over_those_Å": 0.98, "Bader_charge_e": -0.2, "Löwdin_charge_e": -0.13, "H–Ru": {"length_Å": 1.863, "range_Å": [1.78, 2.0], "ICOHP_eV": -1.58, "ICOBI": 0.22}}, {"atoms": "5 H, bonded to 3 Ru", "height_over_those_Å": 1.08, "Bader_charge_e": -0.17, "Löwdin_charge_e": -0.11, "H–Ru": {"length_Å": 1.9, "range_Å": [1.67, 2.05], "ICOHP_eV": -1.56, "ICOBI": 0.23}}, {"atoms": "4 H, bonded to 2 Ru", "height_over_those_Å": 1.12, "Bader_charge_e": -0.06, "Löwdin_charge_e": -0.04, "H–Ru": {"length_Å": 1.757, "ICOHP_eV": -1.95, "ICOBI": 0.28}}], "lowest_and_highest_added_atom_over_the_starting_top_Å": [0.62, 1.9], "mean_distance_to_the_nearest_like_added_atom_Å": {"H": 1.83}, "the_surface's_atoms": [{"atoms": "7 Ru, bonded to 2 H of the added atoms", "rise_Å": -0.06, "Bader_charge_e": [-0.03, 0.15], "change_of_Löwdin_charge_e": 0.16, "back_bonds_an_atom": {"before": 10.0, "kept": 10.0}, "kept_back_bonds": {"to": "Ru", "length_Å": [2.642, 2.653], "ICOHP_eV": [-1.56, -1.48], "ICOBI": [0.337, 0.312]}}, {"atoms": "1 Ru, bonded to 3 H of the added atoms", "rise_Å": -0.07, "Bader_charge_e": [-0.03, 0.17], "change_of_Löwdin_charge_e": 0.16, "back_bonds_an_atom": {"before": 10.0, "kept": 10.0}, "kept_back_bonds": {"to": "Ru", "length_Å": [2.642, 2.663], "ICOHP_eV": [-1.56, -1.41], "ICOBI": [0.337, 0.297]}}, {"atoms": "5 Ru, bonded to 4 H of the added atoms", "rise_Å": 0.12, "Bader_charge_e": [-0.04, 0.22], "change_of_Löwdin_charge_e": 0.12, "size_of_the_Hirshfeld_moment_μB": [0.75, 0.01], "back_bonds_an_atom": {"before": 8.0, "kept": 8.0}, "kept_back_bonds": {"to": "Ru", "length_Å": [2.627, 2.683], "ICOHP_eV": [-1.64, -1.31], "ICOBI": [0.386, 0.274]}}, {"atoms": "3 Ru, bonded to 5 H of the added atoms", "rise_Å": 0.27, "Bader_charge_e": [-0.05, 0.28], "change_of_Löwdin_charge_e": 0.12, "size_of_the_Hirshfeld_moment_μB": [0.75, 0], "back_bonds_an_atom": {"before": 8.0, "kept": 8.0}, "kept_back_bonds": {"to": "Ru", "length_Å": [2.627, 2.74], "ICOHP_eV": [-1.64, -1.11], "ICOBI": [0.386, 0.224]}}], "broken_back_bonds_in_the_cell": 0, "the_cell's_net_and_summed_absolute_moments_μB": {"before": [-0.0, 13.8], "after": [0.31, 7.0], "note": "6.3 of that last sum lies on the held atoms at the slab's back, and not in the modified layer."}}, "levels_eV": {"work_function_before_and_after": {"r²SCAN+rVV10": [4.86, 4.95], "RPBE": [4.57, 4.73], "rev-vdW-DF2": [5.01, 5.02]}, "its_change": {"r²SCAN+rVV10": 0.08, "RPBE": 0.16, "rev-vdW-DF2": 0.0}}, "other_structures": {"others_that_r²SCAN+rVV10_relaxed_to_within_0.01_to_0.2_eV_a_cell": 1}, "structure": {"about": "Relaxed in r²SCAN+rVV10, in Cartesian Å, and without its 32 deepest atoms.", "cell": [[10.788, 0.0, 0.0], [0.0, 8.504, 0.0], [0.0, 0.0, 27.0]], "added": ["H 8.08 7.39 11.54", "H 8.15 3.26 11.48", "H 2.65 3.30 11.48", "H 2.87 6.93 11.34", "H 5.15 6.81 11.20", "H 10.79 4.24 10.96", "H 0.01 2.11 10.94", "H 9.46 3.19 10.94", "H 1.33 3.22 10.93", "H 4.13 3.21 10.93", "H 6.66 3.22 10.92", "H 5.39 1.97 10.78", "H 4.08 8.42 10.54", "H 1.31 8.48 10.52", "H 9.46 0.00 10.50", "H 6.73 8.49 10.50", "H 9.48 6.38 10.49", "H 1.29 6.39 10.45", "H 6.74 6.43 10.43", "H 8.08 1.57 10.35", "H 2.70 1.58 10.34", "H 8.07 4.84 10.26", "H 5.36 4.76 10.26", "H 2.77 4.89 10.25"], "others": ["Ru 8.12 7.45 9.95", "Ru 8.08 3.18 9.89", "Ru 2.71 3.20 9.88", "Ru 2.69 7.43 9.84", "Ru 10.79 3.19 9.77", "Ru 5.36 7.46 9.76", "Ru 0.01 7.45 9.71", "Ru 5.39 3.14 9.70", "Ru 4.04 5.34 8.91", "Ru 1.37 1.05 8.90", "Ru 9.43 5.33 8.90", "Ru 9.42 1.05 8.90", "Ru 4.02 1.05 8.90", "Ru 6.76 1.04 8.90", "Ru 1.36 5.32 8.89", "Ru 6.75 5.32 8.89", "Ru 9.44 3.19 7.44", "Ru 1.35 3.19 7.43", "Ru 4.04 7.44 7.41", "Ru 6.75 3.18 7.41", "Ru 4.04 3.18 7.41", "Ru 1.34 7.44 7.40", "Ru 6.75 7.44 7.39", "Ru 9.44 7.44 7.39", "Ru 10.79 1.08 6.66", "Ru 5.39 5.31 6.66", "Ru 2.70 5.32 6.66", "Ru 5.39 1.07 6.66", "Ru 10.79 5.30 6.66", "Ru 2.69 1.07 6.65", "Ru 8.09 1.07 6.65", "Ru 8.09 5.31 6.65"]}, "notes_on_the_results": {"doubts": ["It's magnetic in r²SCAN+rVV10 (7.0 μB over all atoms) but hardly or not at all in RPBE, so that may be r²SCAN's known excess of magnetism.", "Of the starting surface: It's magnetic in r²SCAN+rVV10 (13.8 μB over all atoms) but hardly or not at all in RPBE, so that may be r²SCAN's known excess of magnetism."]}, "run_times": ["r²SCAN+rVV10 relaxation of the starting surface in our DFT code, with other functionals' single points (64 atoms): 5,924 s on 16 vCPUs (AMD EPYC).", "r²SCAN+rVV10 relaxations of a gas in our DFT code, with other functionals' single points, 4 runs (1 to 3 atoms): 29 to 2,482 s each on 8 vCPUs (AMD EPYC, AMD EPYC 9755).", "relaxations with the treatment undone, on the learned potential PET-MAD-S (1.6): 24 s on 32 vCPUs (Intel Xeon).", "r²SCAN+rVV10 relaxations of the surfaces that products leave behind, in our DFT code, with other functionals' single points, 3 runs (63 to 85 atoms): 2,002 to 7,114 s each on 32 vCPUs (AMD EPYC, AMD EPYC 9755, Intel Xeon).", "basin hopping on the learned potentials PET-MAD-XS and PET-MAD-S (1.6), 2 runs (88 atoms): 1,438 to 1,468 s each on 16 vCPUs (AMD EPYC).", "r²SCAN+rVV10 relaxations of a coverage's candidates in our DFT code, with other functionals' single points (88 atoms): 19,158 s on 32 vCPUs (Intel Xeon).", "relaxations with a learned potential, and not DFT (88 atoms): 4 s on one shared H100."]}